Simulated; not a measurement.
{"formula": "Rb2KPdO2", "space_group": "Pnnm", "property": "Bader charges", "method": {"name": "r²SCAN+rVV10, with Bader's analysis of the density", "program": "our DFT code", "known_error": "In our tests on over 100 crystals, our DFT code's and VASP's mean charges of an element differed by 0.01 e in the median, and by about 0.3 e at most, in perchlorates, where our DFT code's match a calculation with all the electrons."}, "notes": ["A Bader charge is not an oxidation state: in a salt it's usually smaller, and in an alloy it also counts how the atoms share the space.", "Our own script averages the atoms' charges, and gives any maximum of the density on a bond between two like atoms of a non-metal or metalloid to those atoms.", "The remaining notes are on the crystal's structure and ground state.", "Without a U, the gap in r²SCAN+rVV10 of a compound with moments on an open d shell can be several times too narrow.", "r²SCAN+rVV10 can choose the wrong magnetic order, or give one to a crystal that really has none."], "caution": "The crystal's structure or ground state is in some doubt; see the notes after the results.", "structure": {"cell": {"a": 5.994, "b": 10.816, "c": 4.311}, "sites": [["Rb", "4g", 0.3793, 0.2393, 0], ["K", "2a", 0, 0, 0], ["Pd", "2c", 0, 0.5, 0], ["O", "4g", 0.2644, 0.6045, 0]], "relaxed_in": "r²SCAN+rVV10", "starting_structure": "a calculated one from the Alexandria database"}, "values": {"mean_charges_e": {"Rb": 0.77, "K": 0.82, "Pd": 0.05, "O": -1.2}, "mean_basin_volumes_Å3": {"Rb": 26.7, "K": 21.2, "Pd": 31.3, "O": 16.9}}, "ground_state": {"method": "r²SCAN+rVV10", "program": "our DFT code", "energy_above_hull_meV_per_atom": 85, "magnetic_order": "antiferromagnetic"}, "notes_on_the_results": {"notes": ["The remaining notes are on the crystal's structure and ground state.", "A non-collinear magnetic order, of which none was calculated, is likely to be lower."]}, "run_times": {"this_property": ["Our DFT code, r²SCAN+rVV10 single point with Bader charges (24 atoms, 96 k-points, spin-polarised): 73 s on 16 vCPUs (Intel Xeon)."]}}